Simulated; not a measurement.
{"formula": "SrMoF6", "space_group": "C2/m", "property": "relaxed structure and formation energy", "method": {"name": "r²SCAN+U (U = 2.7 eV on Mo)", "program": "dft", "known_error": "On oxides and halides with a U in our tests, it missed measured formation enthalpies by 0.03 eV per atom and volumes by 1% on average. Its competing phases and elements may have used any of our builds. Put on one zero, their energies agreed within 0.13 meV per atom in nine of ten, but about one magnetic run in fifty ended in another state."}, "notes": ["A learned potential took the relaxation's first steps, and DFT finished it. No distortion of lower symmetry was looked for, except any that an order of spins or orbitals brings, so the crystal may be unstable against one.", "The energies of the metals with a U, and of O₂, F₂ and Cl₂, each have a shift that is fitted to measured formation enthalpies.", "In our tests on fluorides of Cr and Co, the method favoured the metal's higher valence by about 0.2 eV per metal atom, which bears on the energy above the hull.", "A label such as F1 counts that element's sites, in the structure's order.", "The formation energy is relative to fcc Sr (ferromagnetic in r²SCAN, unlike the real metal; the moments lower that metal by about 8 meV per Sr atom), Mo's fitted energy and F₂'s fitted energy.", "Its gap is called direct or indirect in the zone of the magnetic cell, which is twice as large as the crystal's primitive cell and folds its bands.", "The gap in r²SCAN+U may be too narrow, but a U on Mo or W can also open a gap in a crystal that is really a metal.", "r²SCAN+U can choose the wrong magnetic order, or give one to a crystal that really has none.", "With a U, an order of the d orbitals can distort a crystal far more than it really does."], "caution": "Some of these results are doubtful; see the notes after them.", "structure": {"cell": {"a": 10.501, "b": 6.179, "c": 6.1, "beta": 124.78}, "sites": [["Sr", "2a", 0, 0, 0], ["Mo", "2d", 0, 0.5, 0.5], ["F", "4i", 0.2723, 0, 0.2089], ["F", "8j", 0.0324, 0.2775, 0.3111]], "relaxed_in": "r²SCAN+U (U = 2.7 eV on Mo)", "before_relaxation": {"source": "a calculated one, made by putting other elements into a structure from the Materials Project or the Crystallography Open Database and relaxing it with the learned potential PET-OMat", "space_group": "I4/m", "cell": {"a": 6.187, "c": 8.839}, "sites": [["Sr", "2a", 0, 0, 0], ["Mo", "2b", 0, 0, 0.5], ["F", "4e", 0, 0, 0.275], ["F", "8h", 0.2399, 0.3105, 0]]}}, "values": {"formation_energy_eV_per_atom": -3.31, "energy_above_hull_meV_per_atom": 13, "band_gap_eV": 1.97, "gap_is_direct": false, "least_direct_gap_eV": 1.99, "density_g_per_cm3": 3.04, "volume_Å3_per_atom": 20.32, "magnetic_order": "antiferromagnetic", "kind_of_order_is_decided_in_this_method": false, "net_moment_μB_per_formula_unit": 0.0, "dimensions_of_bonding": 3, "is_polar": false, "nearest_neighbours_Å": {"Mo–F": 1.94, "Sr–F": 2.38}, "neighbours": {"Sr": "6 F (2 at 2.38 and 4 at 2.43 Å) [SrF₆ octahedron]", "Mo": "6 F (4 at 1.94 and 2 at 2.01 Å) [MoF₆ octahedron]", "F1": "1 Mo at 2.01 Å and 1 Sr at 2.38 Å", "F2": "1 Mo at 1.94 Å and 1 Sr at 2.43 Å"}, "lowest_mixture_of_other_formulas": [{"formula": "SrMoF7", "space_group": "P2_1", "share_of_atoms": 0.562, "formation_energy_eV_per_atom": -3.216, "structure_is_by_analogy": true}, {"formula": "MoF3", "space_group": "R-3c", "share_of_atoms": 0.25, "formation_energy_eV_per_atom": -2.795, "structure_is_from": "the Materials Project"}, {"formula": "SrF2", "space_group": "Fm-3m", "share_of_atoms": 0.188, "formation_energy_eV_per_atom": -4.254, "structure_is_from": "the Materials Project"}], "energy_above_that_mixture_meV_per_atom": -5}, "notes_on_the_results": {"notes": ["The hull is built from a list of measured and predicted phases of these elements, in the same method. Most of those were relaxed by a learned potential and then loosely by DFT, which in a few left the potential's cell as it was. Where a further search of such a phase's structure and magnetic order ended lower and lowers the hull, that result counts.", "The lowest orders that were compared lie within 1 meV per magnetic atom of each other, so in this method the crystal would order only below about 10 K, if at all, unless other pairs of spins couple more strongly.", "The crystal's relaxation began in space group I4/m with 8 atoms in the primitive cell, and didn't keep that symmetry.", "Through its 6 F, Sr shares corners with 6 Mo. Through its 6 F, Mo shares corners with 6 Sr.", "The crystal lies 13 meV per atom above another structure of this formula, one built by analogy with a form of SrCrF₆, in space group P-1. That structure has a formation energy of −3.323 eV per atom and 13.1 Å³ per atom, and is listed with 8 atoms in its primitive cell. On its own mesh of k-points, that structure's gap is 2.1 eV in r²SCAN+U (a full calculation may find another magnetic order, and a gap that differs by about 1 eV).", "The magnetic order is undecided, since the lowest states are too close to rank with confidence.", "The gap depends on the order: in r²SCAN+U and on the same k-points, another state, with a net moment of 2.0 μB per formula unit, has a gap that is 0.06 eV narrower.", "Occupations of the d shells' natural orbitals, out of 1 for each spin, with U = 2.7 eV on Mo: Mo, majority 0.97 × 2, 0.30, 0.27, 0.21 and minority 0.27, 0.26, 0.17, 0.14 × 2.", "The electrons with a U may settle in several states, and this is the lowest that a search found in this cell. The orbitals with a U have less symmetry than the starting structure, and the atoms were free to follow."]}, "run_times": {"relaxation_and_ground_state": ["r²SCAN+U single point (8 atoms, 4×4×4 k-mesh, spin-polarised): 13 s on 4 vCPUs (AMD EPYC).", "r²SCAN+U search for the lowest filling of the orbitals, 3 runs (spin-polarised, light settings): from 42 s (8 atoms, 3×3×3 k-mesh) to 65 s (16 atoms, 8 k-points) on 4 vCPUs (AMD EPYC), summing to 2.8 min.", "r²SCAN+U single point, 18 runs: from 9 s (8 atoms, 60 k-points, spin-polarised) to 97 s (8 atoms, 4×4×4 k-mesh, spin-polarised) on 4 vCPUs (AMD EPYC), summing to 6.0 min.", "r²SCAN+U relaxation (8 atoms, 4×4×4 k-mesh, spin-polarised, 19 steps): 93 s on 4 vCPUs (AMD EPYC).", "r²SCAN+U relaxation, 4 runs (spin-polarised): from 27 s (8 atoms, 6×6×6 k-mesh, 2 steps) to 64 s (8 atoms, 60 k-points, 22 steps) on 16 vCPUs (AMD EPYC), summing to 2.6 min.", "r²SCAN+U single point with band energies, 2 runs (16 atoms, 108 k-points, spin-polarised): 29 s (bands at 73 k-points) and 40 s (bands at 133 k-points) on 16 vCPUs (AMD EPYC).", "Together these used 1.7 vCPU-hours."]}}